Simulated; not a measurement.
{"formula": "NaBa2IO6", "space_group": "Fm-3m", "property": "Seebeck coefficient against doping and temperature", "of": {"carriers": "holes"}, "method": {"name": "Boltzmann equation at a constant relaxation time, on HSE06's bands with spin–orbit coupling, as our own script fitted them to its levels and r²SCAN's", "program": "The DFT code and BoltzTraP2 26.3.1", "known_error": "In our only tests with gaps over 1 eV in r²SCAN, on three oxides and TiCoSb, whose gaps reach 2.2 eV, it fell short of all 14 measured coefficients, typically by a third."}, "notes": ["BoltzTraP2 interpolated the bands from 45 k-points that symmetry leaves distinct, and misses further points near the edges by about 1 meV.", "Each mass is that of one parabolic band with as many holes and the same conductivity or Seebeck coefficient.", "While one sign of carrier conducts, the coefficient depends on how the relaxation time changes with energy, and not on its length. The second set of values has scattering in proportion to the density of states, which in doped crystals missed measurements by more, nearly always falling short, and sometimes had the wrong sign.", "Doping only moves the Fermi level in the static crystal's bands, which is crude at 10²¹ per cm³. Phonon drag and polarons are left out, and whether the crystal can be so doped or so heated isn't calculated.", "The remaining notes are on the crystal's structure and ground state.", "The gap in r²SCAN is typically 20 to 30% too narrow, by our tests."], "caution": "Some of these results are doubtful; see the notes after them.", "values": {"net_doping_per_cm3": [1e+18, 1e+19, 1e+20, 1e+21], "seebeck_coefficient_microvolt_per_K": {"300 K": [763, 565, 368, 178], "600 K": [829, 630, 432, 235], "900 K": [862, 663, 465, 266]}, "seebeck_coefficient_with_scattering_by_density_of_states_microvolt_per_K": {"300 K": [699, 501, 308, 143], "600 K": [793, 595, 398, 205], "900 K": [837, 639, 440, 244]}, "conductivity_over_relaxation_time_1e18_per_ohm_m_s": {"300 K": [0.01, 0.1, 1.0, 10], "600 K": [0.0088, 0.088, 0.88, 8.5], "900 K": [0.0073, 0.073, 0.73, 7.1]}, "fermi_level_below_the_valence_band_top_eV": {"300 K": [-0.16, -0.1, -0.04, 0.03], "600 K": [-0.38, -0.26, -0.14, -0.01], "900 K": [-0.62, -0.44, -0.26, -0.08]}, "conductivity_mass_in_electron_masses": {"300 K": [2.7, 2.7, 2.7, 2.8], "600 K": [3.2, 3.2, 3.2, 3.3], "900 K": [3.9, 3.9, 3.9, 4.0]}, "seebeck_mass_in_electron_masses": {"300 K": [8.1, 8.1, 8.1, 7.9], "600 K": [6.7, 6.7, 6.7, 6.4], "900 K": [5.8, 5.8, 5.7, 5.6]}, "highest_power_factor_over_relaxation_time_1e10_W_per_m_K2_s": {"300 K": 32, "600 K": 47, "900 K": 50}, "doping_at_that_power_factor_per_cm3": {"300 K": 1e+21, "600 K": 1e+21, "900 K": 1e+21}, "seebeck_coefficient_at_that_power_factor_microvolt_per_K": {"300 K": 178, "600 K": 235, "900 K": 266}, "gap_of_these_bands_eV": 4.39}, "structure": {"cell": {"a": 8.344}, "sites": [["Na", "4a", 0, 0, 0], ["Ba", "8c", 0.25, 0.25, 0.25], ["I", "4b", 0.5, 0.5, 0.5], ["O", "24e", 0.2744, 0, 0]], "relaxed_in": "r²SCAN", "starting_structure": "a calculated one from the Materials Project"}, "ground_state": {"method": "r²SCAN", "program": "dft", "energy_above_hull_meV_per_atom": 0, "magnetic_order": "none"}, "notes_on_the_results": {"notes": ["The bands are r²SCAN's, corrected by a fit to HSE06's own levels at 48 k-points. Near the edges the fit misses a point that is left out of it by about 1 meV, on average.", "The bands have a gap of 4.39 eV, against a gap of 3.26 eV in r²SCAN with spin–orbit coupling.", "Within 0.3 eV of their top, the valence bands have maxima at Γ (one valley, shared by 2 bands) and at Γ (one valley, 0.02 eV lower).", "The highest power factor is sought among the dopings of 10¹⁷ to 10²¹ per cm³ that give the coefficient the carriers' own sign, and leave the Fermi level within 0.5 eV of the gap. At 300, 600 and 900 K it is still rising at one of those limits."]}, "run_times": {"this_property": ["r²SCAN+SOC single point with band energies, 3 runs (10 atoms, 4×4×4 k-mesh): from 10 s (bands at 7 k-points) to 17 s (bands at 20 k-points) on 4 vCPUs (AMD EPYC), summing to 37 s.", "r²SCAN+SOC single point with band energies (10 atoms, 4×4×4 k-mesh, bands at 46 k-points): 12 s on 16 vCPUs (AMD EPYC).", "Gaussian-process model of a hybrid's correction to the bands, 3 runs: 1 s each on 4 vCPUs (Intel Xeon), summing to 3 s.", "HSE06+SOC single point with band energies, 2 runs (10 atoms, 3×3×3 k-mesh, light settings): 33 s (bands at 16 k-points) and 54 s (bands at 28 k-points) on 16 vCPUs (AMD EPYC).", "BoltzTraP2, band interpolation and Boltzmann transport (10 atoms, 7 bands, 45 irreducible k-points): 5 s on 4 vCPUs (Intel Xeon).", "BoltzTraP2, band interpolation and search for valleys (10 atoms, 7 bands, 45 irreducible k-points): 2 s on 4 vCPUs (Intel Xeon).", "Together these used 30 vCPU-minutes."]}}